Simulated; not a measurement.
{"formula": "Ba2MgHfS5", "space_group": "Cmc2_1", "property": "electronic permittivity and Born charges", "method": {"name": "HSE06 perturbation theory, with the ions held, on the structure from r²SCAN+rVV10", "program": "dft", "known_error": "In our tests of HSE06 on 19 crystals without moments, the electronic permittivity was typically 2% from the measured one, and at worst 35% too low."}, "notes": ["The indices and the reflectance, at normal incidence, hold well below the gap and above the vibrations, and the polarisability is by Clausius and Mossotti's relation. A single permittivity is a mean over directions, and the single index and the reflectance follow from the mean electronic permittivity. The principal indices are listed lowest first, and the birefringence is their spread.", "Tensors have x along a and y in the plane of a and b, and a Born tensor is that of the atom at its site's listed position, with a row for each direction of the field. An element's sites are numbered in the structure's order.", "The structure's stability wasn't tested in HSE06.", "The values leave out spin–orbit coupling.", "The remaining notes are on the crystal's structure and ground state.", "The gap in r²SCAN+rVV10 is typically 20 to 30% too narrow, by our tests."], "caution": "Some of these results are doubtful; see the notes after them.", "values": {"electronic_permittivity": 5.18, "refractive_index": 2.28, "principal_refractive_indices": [2.173, 2.298, 2.352], "birefringence": 0.179, "reflectance_below_the_gap": 0.152, "electronic_polarisability_Å3_per_formula_unit": 31.5, "electronic_permittivity_tensor": [[5.53, 0, 0], [0, 5.28, 0], [0, 0, 4.72]], "born_charges_e": [{"site": "Ba1", "mean": 2.8, "tensor": [[2.45, 0, 0], [0, 3.15, 0.59], [0, 0.47, 2.8]]}, {"site": "Ba2", "mean": 2.68, "tensor": [[2.53, 0, 0], [0, 2.62, -0.34], [0, -0.18, 2.9]]}, {"site": "Mg", "mean": 1.85, "tensor": [[1.81, 0, 0], [0, 2.0, 0.49], [0, 0.39, 1.74]]}, {"site": "Hf", "mean": 4.81, "tensor": [[6.71, 0, 0], [0, 4.77, 0.25], [0, 0.15, 2.94]]}, {"site": "S1", "mean": -2.21, "tensor": [[-1.95, 0, 0], [0, -3.07, -0.15], [0, -0.07, -1.6]]}, {"site": "S2", "mean": -2.6, "tensor": [[-3.92, 0, 0], [0, -1.43, 0.06], [0, -0.02, -2.45]]}, {"site": "S3", "mean": -2.5, "tensor": [[-3.48, 0, 0], [0, -1.75, -0.11], [0, -0.11, -2.27]]}, {"site": "S4", "mean": -2.45, "tensor": [[-1.87, 0, 0], [0, -3.39, -0.05], [0, -0.16, -2.1]]}, {"site": "S5", "mean": -2.38, "tensor": [[-2.29, 0, 0], [0, -2.9, 0.04], [0, 0.08, -1.96]]}]}, "structure": {"cell": {"a": 3.996, "b": 17.667, "c": 12.826}, "sites": [["Ba", "4a", 0, 0.1072, 0], ["Ba", "4a", 0, 0.1305, 0.3771], ["Mg", "4a", 0, 0.4444, 0.2342], ["Hf", "4a", 0, 0.2119, 0.6662], ["S", "4a", 0, 0.0661, 0.6308], ["S", "4a", 0, 0.2826, 0.0362], ["S", "4a", 0, 0.3067, 0.2998], ["S", "4a", 0, 0.3502, 0.6836], ["S", "4a", 0, 0.5017, 0.4003]], "relaxed_in": "r²SCAN+rVV10", "starting_structure": "a calculated one from the Alexandria database"}, "ground_state": {"method": "r²SCAN+rVV10", "program": "dft", "energy_above_hull_meV_per_atom": 55, "magnetic_order": "none"}, "notes_on_the_results": {"notes": ["Those differ slightly, which adds to the error of any difference between the runs, and can by itself fail a check.", "The field's k-mesh was a little too coarse. So HSE06's response is corrected by two thirds of the change that r²SCAN shows from that mesh to a converged one, since HSE06's electronic permittivity changed by about that share in our tests. Uncorrected, the mean electronic permittivity is 5.06."]}, "run_times": {"this_property": ["HSE06 single point (18 atoms, 10 k-points): 24 s on 16 vCPUs (Intel Xeon).", "HSE06 DFPT permittivity and Born charges with their ground state (18 atoms, 10 k-points): 15 min on 32 vCPUs (Intel Xeon).", "r²SCAN DFPT permittivity and Born charges with their ground state (18 atoms, 10 k-points): 1.8 min on 16 vCPUs (Intel Xeon).", "r²SCAN DFPT permittivity and Born charges with their ground state (18 atoms, 40 k-points, further k-points of its own for the field's response): 2.3 min on 16 vCPUs (Intel Xeon).", "Together these used 9.2 vCPU-hours."]}}